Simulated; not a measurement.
{"formula": "FeSn2F6", "space_group": "P-1", "property": "electronic permittivity and Born charges", "method": {"name": "HSE06 perturbation theory, with the ions held, on the structure from r²SCAN+U+rVV10 (U = 2.5 eV on Fe), in its magnetic order", "program": "dft", "known_error": "In our tests of HSE06 on 15 magnetic insulators, beside four in which it gave no value or didn't finish, the electronic permittivity was typically 6% from the measured one, and no crystal's mean error was much over 10%, except in two compounds of Eu, whose values were 20 and 51% too high, but no tested crystal was made of layers or chains."}, "notes": ["The indices and the reflectance, at normal incidence, hold well below the gap and above the vibrations, and the polarisability is by Clausius and Mossotti's relation. A single permittivity is a mean over directions, and the single index and the reflectance follow from the mean electronic permittivity. The principal indices are listed lowest first, and the birefringence is their spread.", "Tensors have x along a and y in the plane of a and b, and a Born tensor is that of the atom at its site's listed position, with a row for each direction of the field. An element's sites are numbered in the structure's order.", "The structure's stability wasn't tested in HSE06.", "The values leave out spin–orbit coupling.", "The remaining notes are on the crystal's structure and ground state.", "In our tests on five chlorides and bromides, the gap in r²SCAN with a U was up to 1.5 eV too narrow. We have tested no fluoride, whose gap may be several eV too narrow.", "r²SCAN+U+rVV10 can choose the wrong magnetic order, or give one to a crystal that really has none."], "structure": {"cell": {"a": 4.205, "b": 5.938, "c": 5.981, "alpha": 61.4, "beta": 90.04, "gamma": 89.73}, "sites": [["Fe", "1a", 0, 0, 0], ["Sn", "2i", 0.1612, 0.3372, 0.3306], ["F", "2i", 0.2021, 0.3699, 0.8879], ["F", "2i", 0.2054, 0.8896, 0.7634], ["F", "2i", 0.2007, 0.7378, 0.3666]], "relaxed_in": "r²SCAN+U+rVV10 (U = 2.5 eV on Fe)", "starting_structure": "a calculated one from the Alexandria database"}, "values": {"electronic_permittivity": 3.08, "refractive_index": 1.76, "principal_refractive_indices": [1.687, 1.777, 1.799], "birefringence": 0.113, "reflectance_below_the_gap": 0.075, "electronic_polarisability_Å3_per_formula_unit": 12.8, "electronic_permittivity_tensor": [[2.85, 0.02, 0], [0.02, 3.21, 0.04], [0, 0.04, 3.19]], "born_charges_e": [{"site": "Fe", "mean": 2.41, "tensor": [[1.34, -0.05, -0.09], [-0.14, 2.96, 0.04], [-0.12, 0.06, 2.93]]}, {"site": "Sn", "mean": 3.13, "tensor": [[2.93, -0.02, 0.02], [-0.03, 3.22, 0.14], [0.03, 0.13, 3.23]]}, {"site": "F1", "mean": -1.43, "tensor": [[-1.21, 0.14, -0.2], [0.15, -1.36, 0.11], [-0.35, 0.1, -1.73]]}, {"site": "F2", "mean": -1.44, "tensor": [[-1.2, -0.22, -0.02], [-0.31, -1.7, -0.07], [0.07, -0.04, -1.41]]}, {"site": "F3", "mean": -1.46, "tensor": [[-1.19, 0.13, 0.24], [0.26, -1.63, -0.2], [0.32, -0.22, -1.56]]}]}, "ground_state": {"method": "r²SCAN+U+rVV10", "program": "dft", "energy_above_hull_meV_per_atom": 85, "magnetic_order": "antiferromagnetic"}, "notes_on_the_results": {"notes": ["Light that passes straight through the layers has indices of 1.777 and 1.799, which differ by 0.022.", "The remaining notes are on the crystal's structure and ground state.", "Another structure of this formula, one from Alexandria in space group P2_1/c, lies 34 meV per atom below the crystal."]}, "run_times": {"this_property": ["HSE06 single point (18 atoms, 12 k-points, spin-polarised): 1.9 min on 16 vCPUs (AMD EPYC).", "HSE06 DFPT permittivity and Born charges with their ground state (18 atoms, 12 k-points, further k-points of its own for the field's response, spin-polarised): 6.4 min on 16 vCPUs (Intel Xeon).", "Together these used 2.2 vCPU-hours."]}}